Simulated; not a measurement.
{"formula": "RbCuZrS3", "space_group": "Cmcm", "property": "the band gap in LAK, TASK, mTASK or HLE17, semilocal stand-ins for a hybrid", "method": {"name": "a meta-GGA made for gaps, starting from the crystal as relaxed in r²SCAN", "program": "VASP 6.6.1", "settings": {"functional": "TASK"}, "run_in": "TASK", "in_general": "Each meta-GGA is self-consistent on the ground state's structure and magnetic order, without spin–orbit coupling. Against measured gaps, our mean signed errors for s–p semiconductors and for insulators over 4.5 eV were: TASK +0.1 and −0.5 eV, mTASK +0.4 and +0.5, LAK −0.2 and −2.4, HLE17 −0.3 and −1.7, and r²SCAN −0.6 and −2.5. All were low for oxides with empty d shells, and TASK averaged −0.7 in oxides and fluorides. VASP gives the levels, and our own scripts find the band edges. Any check in GPAW calls Libxc through a wrapper of our own for LAK and HLE17, and makes some of its PAW files afresh."}, "structure": {"cell": {"a": 3.767, "b": 14.742, "c": 9.83}, "sites": [["Rb", "4c", 0, 0.2571, 0.25], ["Cu", "4c", 0, 0.5345, 0.25], ["Zr", "4a", 0, 0, 0], ["S", "4c", 0, 0.9416, 0.25], ["S", "8f", 0, 0.3841, 0.553]], "relaxed_in": "r²SCAN", "starting_structure": "a calculated one from the Alexandria database"}, "values": {"band_gap_in_TASK_in_eV": 1.21, "excess_of_the_least_direct_gap_over_the_band_gap_in_TASK_in_eV": 0}, "notes_on_the_results": {"notes": ["Band gap in TASK, by VASP, on the structure that r²SCAN gave: 1.21 eV, direct, at Γ.", "Band gap in r²SCAN itself, by our DFT code in the ground state: 0.85 eV, direct, at Γ."]}, "run_times": {"this_calculation": ["VASP, TASK ground state and band-edge search (12 atoms, 80 k-points): 8.4 min on 16 vCPUs (AMD EPYC)."]}}